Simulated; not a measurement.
{"formula": "SrNbP", "space_group": "P4/nmm", "property": "Bader charges", "method": {"name": "r²SCAN+rVV10, with Bader's analysis of the density", "program": "our DFT code", "known_error": "In our tests on over 100 crystals, our DFT code's and VASP's mean charges of an element differed by 0.01 e in the median, and by about 0.3 e at most, in perchlorates, where our DFT code's match a calculation with all the electrons."}, "notes": ["A Bader charge is not an oxidation state: in a salt it's usually smaller, and in an alloy it also counts how the atoms share the space.", "Our own script averages the atoms' charges, and gives any maximum of the density on a bond between two like atoms of a non-metal or metalloid to those atoms.", "Electrons between the atoms, as in an electride, count as an atom's unless the density has a maximum there."], "values": {"mean_charges_e": {"Sr": 1.03, "Nb": 0.73, "P": -1.76}, "mean_basin_volumes_Å3": {"Sr": 32.0, "Nb": 16.4, "P": 29.4}}, "structure": {"origin_choice": 2, "cell": {"a": 3.921, "c": 10.147}, "sites": [["Sr", "2c", 0.25, 0.25, 0.3077], ["Nb", "2a", 0.75, 0.25, 0], ["P", "2c", 0.25, 0.25, 0.8297]], "relaxed_in": "r²SCAN+rVV10", "starting_structure": "a calculated one from the Open Quantum Materials Database"}, "ground_state": {"method": "r²SCAN+rVV10", "program": "our DFT code", "energy_above_hull_meV_per_atom": 101, "magnetic_order": "none"}, "run_times": {"this_property": ["Our DFT code, r²SCAN+rVV10 single point with Bader charges (6 atoms, 588 k-points): 15 s on 4 vCPUs (Intel Xeon)."]}}